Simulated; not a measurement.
{"formula": "Pd7As", "space_group": "Fm-3m", "property": "electric field gradients and quadrupole couplings", "method": {"name": "r²SCAN", "program": "dft", "known_error": "In our tests on 74 crystals, none a known magnet or with a U, 83 quadrupole couplings lay typically 10% from the measured ones, but small ones can be far off, and in four salts with nearly degenerate d orbitals Fe's Mössbauer splittings were mostly 1.6 to 3 times too large."}, "notes": ["The gradients are for atoms at rest. Vzz is the tensor's principal value of largest size. A site's number counts its element's sites in the structure's order.", "The gradients are those of the magnetic state, whose order, uneven filling of the orbitals or slight distortion can give a site a gradient or an asymmetry that the structure's symmetry forbids. Where it makes a site's atoms differ, the largest is given."], "caution": "The crystal's structure or ground state is in some doubt; see the notes after the results.", "values": {"sites": {"Pd1": {"Vzz_1e21_V_per_m2": 0.0}, "Pd2": {"Vzz_1e21_V_per_m2": null}, "As": {"Vzz_1e21_V_per_m2": 0.0}}}, "structure": {"cell": {"a": 7.824}, "sites": [["Pd", "4a", 0, 0, 0], ["Pd", "24d", 0, 0.25, 0.25], ["As", "4b", 0.5, 0.5, 0.5]], "relaxed_in": "r²SCAN", "starting_structure": "a calculated one from the Alexandria database"}, "ground_state": {"method": "r²SCAN", "program": "dft", "energy_above_hull_meV_per_atom": 90, "magnetic_order": "ferromagnetic", "kind_of_order_is_decided_in_this_method": false}, "notes_on_the_results": {"notes": ["In 10²¹ V/m², Vzz comes out as +7.99 (asymmetry 0.20) at Pd2. That isn't given as a value, since it's what is left of large parts that cancel, on which our codes have disagreed.", "The remaining notes are on the crystal's structure and ground state.", "The magnetic order is undecided, since the lowest states are too close to rank with confidence. DFT often gives a metal weak moments that the real one lacks, so this one's may not be real."]}, "run_times": {"this_property": ["r²SCAN single point with electric field gradients (8 atoms, 15×15×15 k-mesh, spin-polarised): 28 s on 16 vCPUs (AMD EPYC).", "r²SCAN single point with electric field gradients (8 atoms, 12×12×12 k-mesh, spin-polarised): 53 s on 4 vCPUs (AMD EPYC).", "Together these used 11 vCPU-minutes."]}}